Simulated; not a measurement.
{"formula": "K4Pa3PuTe8", "space_group": "R-3m", "property": "plasma frequency and Fermi velocity", "method": {"name": "r²SCAN+rVV10", "program": "The DFT code and BoltzTraP2 26.3.1", "known_error": "In our tests on 28 metals, its plasma frequencies missed the measured ones by 13% in the median and were mostly too high, most of all in the magnets Fe and FeSn, at 1.7 and 2.6 times the measured."}, "notes": ["BoltzTraP2 interpolated the bands from 296 irreducible k-points. The sums over the Fermi surface are at 300 K, without spin–orbit coupling, averaged over magnetic domains. The plasma frequency is Drude's, unscreened. All electrons are taken to have one mean free path λ, which isn't calculated. Correlations that make electrons heavier are left out.", "In reality an actinide's 5f bands are much changed by spin–orbit coupling and by correlation, which are left out, so these figures are only a rough guide wherever those bands reach the Fermi level.", "These are the figures of the magnetic order that is given, and can change much with that order.", "The remaining notes are on the crystal's structure and ground state.", "Few compounds of Pa have been made, so a missing competing phase is likelier than usual.", "A partly filled 5f shell has several states in r²SCAN, and a calculation can end in one that is up to 0.1 eV per atom above the lowest, with another gap and another ranking of the magnetic orders. In our tests, r²SCAN's volumes for metals with moments on uranium, plutonium or americium ran from 6% too small to 15% too large.", "DFT can miss strong correlation in the 5f bands of protactinium and plutonium, so the real states at the Fermi level may be quite different.", "r²SCAN+rVV10 can give a metal moments that are too large, or that the real one lacks, and can choose the wrong order."], "caution": "The crystal's structure or ground state is in some doubt; see the notes after the results.", "values": {"plasma_frequency_eV": 0.61, "rms_fermi_velocity_1e5_m_per_s": 0.98, "resistivity_times_mean_free_path_1e-16_ohm_m2": 143, "lowest_plasma_frequency_eV": 0.42, "highest_plasma_frequency_eV": 0.69, "resistivity_times_mean_free_path_along_best_axis_1e-16_ohm_m2": 112, "resistivity_times_mean_free_path_along_worst_axis_1e-16_ohm_m2": 321, "spin_polarisation_of_current_percent": 100}, "structure": {"cell": {"a": 8.957, "c": 24.712}, "sites": [["K", "3a", 0, 0, 0], ["K", "9e", 0.5, 0, 0], ["Pa", "9d", 0.5, 0, 0.5], ["Pu", "3b", 0, 0, 0.5], ["Te", "6c", 0, 0, 0.2394], ["Te", "18h", 0.165, 0.835, 0.0937]], "relaxed_in": "r²SCAN+rVV10", "starting_structure": "a calculated one from the Alexandria database"}, "ground_state": {"method": "r²SCAN+rVV10", "program": "dft", "energy_above_hull_meV_per_atom": 5, "magnetic_order": "ferromagnetic", "kind_of_order_is_decided_in_this_method": false}, "notes_on_the_results": {"notes": ["The plasma frequency is 0.69 eV in the ab plane and 0.42 along c, with a root mean square of 0.61.", "The resistivity times λ is 112 × 10⁻¹⁶ Ω m² in the ab plane and 321 along c, with a harmonic mean of 143.", "The mean plasma frequency is 0.61 eV for the majority spin and 0.00 eV for the minority spin, which add in squares. In these sums the two spins have 0.53 and 0.00 states per eV and atom. With one relaxation time, the current's spin polarisation is 100%, in favour of the majority spin.", "The remaining notes are on the crystal's structure and ground state.", "The ground state's moments on protactinium and plutonium are the spins alone, without the orbital moments that spin–orbit coupling brings. The real moments on protactinium and plutonium, and their order, may be quite different, and in many such metals they vanish.", "The magnetic order is undecided, since the lowest states are too close to rank with confidence."]}, "run_times": {"this_property": ["r²SCAN+rVV10 single point with band energies, 5 runs (16 atoms, 384 k-points, spin-polarised): from 8.2 min (bands at 320 k-points) to 16 min (bands at 114 k-points) on 16 vCPUs, summing to 67 min.", "BoltzTraP2, band interpolation and Boltzmann transport, 3 runs (16 atoms): from 4 s (14 bands, 40 irreducible k-points) to 5 s (15 bands, 296 irreducible k-points) on 4 vCPUs (AMD EPYC), summing to 13 s.", "Together these used 18 vCPU-hours."]}}